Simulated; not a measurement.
{"formula": "KSr2YBr8", "space_group": "P2/m", "property": "Bader charges", "method": {"name": "r²SCAN+rVV10, with Bader's analysis of the density", "program": "our DFT code", "known_error": "In our tests on over 100 crystals, our DFT code's and VASP's mean charges of an element differed by 0.01 e in the median, and by about 0.3 e at most, in perchlorates, where our DFT code's match a calculation with all the electrons."}, "notes": ["A Bader charge is not an oxidation state: in a salt it's usually smaller, and in an alloy it also counts how the atoms share the space.", "Our own script averages the atoms' charges, and gives any maximum of the density on a bond between two like atoms of a non-metal or metalloid to those atoms.", "The remaining notes are on the crystal's structure and ground state.", "The gap of a halide in r²SCAN+rVV10 is typically 25 to 35% too narrow, by our tests."], "values": {"mean_charges_e": {"K": 0.85, "Sr": 1.6, "Y": 2.12, "Br": -0.77}, "mean_basin_volumes_Å3": {"K": 21.3, "Sr": 19.9, "Y": 14.9, "Br": 43.5}}, "structure": {"cell": {"a": 6.713, "b": 9.208, "c": 7.043, "beta": 89.88}, "sites": [["K", "1a", 0, 0, 0], ["Sr", "2l", 0.5, 0.2488, 0.5], ["Y", "1b", 0, 0.5, 0], ["Br", "2m", 0.2538, 0, 0.6326], ["Br", "2n", 0.2392, 0.5, 0.6647], ["Br", "4o", 0.243, 0.2833, 0.1465]], "relaxed_in": "r²SCAN+rVV10", "starting_structure": "a calculated one from the Alexandria database"}, "ground_state": {"method": "r²SCAN+rVV10", "program": "our DFT code", "energy_above_hull_meV_per_atom": 61, "magnetic_order": "none"}, "notes_on_the_results": {"notes": ["The basins leave out 3% of the cell, where the density is under 0.001 electrons per bohr³."]}, "run_times": {"this_property": ["Our DFT code, r²SCAN+rVV10 single point with Bader charges (12 atoms, 96 k-points): 15 s on 16 vCPUs (Intel Xeon)."]}}